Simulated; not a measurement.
{"formula": "FeRhPt2", "space_group": "P4/mmm", "property": "plasma frequency and Fermi velocity", "method": {"name": "r²SCAN", "program": "The DFT code and BoltzTraP2 26.3.1", "known_error": "In our tests on 28 metals, its plasma frequencies missed the measured ones by 13% in the median and were mostly too high, most of all in the magnets Fe and FeSn, at 1.7 and 2.6 times the measured."}, "notes": ["BoltzTraP2 interpolated the bands from 767 irreducible k-points. The sums over the Fermi surface are at 300 K, without spin–orbit coupling. The plasma frequency is Drude's, unscreened. All electrons are taken to have one mean free path λ, which isn't calculated. Correlations that make electrons heavier are left out.", "These are the figures of the magnetic order that is given, and can change much with that order.", "The remaining notes are on the crystal's structure and ground state.", "r²SCAN puts the magnetic metals Cr, Fe and Co too low in energy beside many of their compounds, so one that has been made can seem unstable, most of all where that element is among its competing phases.", "The magnetic orders were compared without spin–orbit coupling, which is strong on Rh, and can change which is lowest.", "r²SCAN can give a metal moments that are too large, or that the real one lacks, and can choose the wrong order."], "structure": {"cell": {"a": 2.714, "c": 7.777}, "sites": [["Fe", "1a", 0, 0, 0], ["Rh", "1b", 0, 0, 0.5], ["Pt", "2h", 0.5, 0.5, 0.2404]], "relaxed_in": "r²SCAN", "starting_structure": "a calculated one from the Alexandria database"}, "values": {"plasma_frequency_eV": 6.68, "rms_fermi_velocity_1e5_m_per_s": 6.11, "resistivity_times_mean_free_path_1e-16_ohm_m2": 7.68, "lowest_plasma_frequency_eV": 5.09, "highest_plasma_frequency_eV": 7.35, "resistivity_times_mean_free_path_along_best_axis_1e-16_ohm_m2": 6.21, "resistivity_times_mean_free_path_along_worst_axis_1e-16_ohm_m2": 14.6, "spin_polarisation_of_current_percent": 24}, "ground_state": {"method": "r²SCAN", "program": "dft", "energy_above_hull_meV_per_atom": 74, "magnetic_order": "ferromagnetic"}, "notes_on_the_results": {"notes": ["The plasma frequency is 7.35 eV in the ab plane and 5.09 along c, with a root mean square of 6.68.", "The resistivity times λ is 6.21 × 10⁻¹⁶ Ω m² in the ab plane and 14.6 along c, with a harmonic mean of 7.68.", "The mean plasma frequency is 5.27 eV for the majority spin and 4.11 eV for the minority spin, which add in squares. In these sums the two spins have 0.21 and 0.45 states per eV and atom, with root-mean-square velocities of 8.60 and 4.54 × 10⁵ m/s. With one relaxation time, the current's spin polarisation is 24%, in favour of the majority spin.", "The remaining notes are on the crystal's structure and ground state.", "The crystal lies 74 meV per atom above another structure of this formula, one from OQMD in space group P4/mmm too but with its atoms arranged differently."]}, "run_times": {"this_property": ["r²SCAN single point with band energies, 5 runs (4 atoms, 4,624 k-points, spin-polarised): from 15 s (bands at 315 k-points) to 27 s (bands at 320 k-points) on 16 vCPUs (Intel Xeon), summing to 96 s.", "BoltzTraP2, band interpolation and Boltzmann transport, 3 runs (4 atoms, 16 bands): from 20 s (126 irreducible k-points) to 30 s (767 irreducible k-points) on 4 vCPUs (AMD EPYC), summing to 74 s.", "Together these used 31 vCPU-minutes."]}}